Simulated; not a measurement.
{"material": "Sr₀.₅Pb₀.₅Sn₀.₇₅Ti₀.₂₅O₃/SrGeO₃ on SrTiO₃(001)", "family": "junctions of perovskite oxides", "design": {"substrate": "SrTiO3", "face": "001", "first": "Sr0.5Pb0.5Sn0.75Ti0.25O3", "second": "SrGeO3"}, "junction": "Sr₀.₅Pb₀.₅Sn₀.₇₅Ti₀.₂₅O₃/SrGeO₃ on SrTiO₃(001)", "structure": "perovskite", "substrate": "SrTiO₃", "face": "(001)", "method": {"program": "dft", "version": "0.2.0 for most permittivities and relaxations of superlattices", "settings": "PAW at 520 eV. Each layer is relaxed in r²SCAN as a strained bulk crystal. Its band edges are those of a dielectric-dependent hybrid, which is PBE0 with its share of exact exchange set once to the inverse of the layer's electronic permittivity in r²SCAN. r²SCAN adds the shifts from a finer k-mesh and from spin–orbit coupling. The potentials at the atoms of an r²SCAN superlattice line up the two layers, whose middles are held while the interfaces relax, and the barriers are the mean of its two interfaces'."}, "check_against_measurements": {"summary": "The barrier for holes was compared with five measured junctions (Schafranek et al., 2011; Treske et al., 2015; Baniecki et al., 2017; Kim et al., 2019; Hoffmann et al., 2026), which are too few for a verdict. Two of the five are photoemission values that their authors think 0.3 and 0.4 eV too small, and two more junctions were left out since laboratories disagree. Its mean error was 0.58 eV in a value, more than the measured values' mean size of 0.34 eV, and 0.43 eV in a change between two junctions, which beats predicting no change (0.73 eV) only through one of the five. Two barriers calculated as 1.1 eV were measured as 0.16 and 0.30 eV, and one calculated as −0.54 eV as 0.15 eV. HSE06, which hadn't been chosen beforehand, did better on the same five, with 0.37 eV in a value and 0.16 eV in a change. The barrier for electrons did worse than predicting no change, with a mean error of 1.2 eV on six junctions, whose values were derived from valence offsets and gaps, or from tunnelling fits that their authors call underestimates (Kim et al., 2017 and 2019; Cho et al., 2021). Alloys and the gaps are unchecked.", "properties": {"barrier for holes": {"bar": "missed, with too few cases, an error in a change of 0.43 eV, against a bar of 0.35 and 0.73 for predicting no change, and an error in a value of 0.58 eV, against a bar of 0.17", "least_change_taken_as_resolved": "0.75 eV"}}, "failed": {"barrier for electrons": "an error in a change of 0.83 eV, against a bar of 0.13 and 0.27 for predicting no change"}}, "warnings": "An alloy is one small ordered cell, the interfaces are undoped, and the atoms don't vibrate. Whether a layer could be grown, or would relax its strain, separate or take another structure, is untested. Each bulk layer keeps a centre of inversion, so a ferroelectric is calculated unpolarised. The superlattice's free planes can polarise. In five junctions with a titanate, barring their moves in the plane changed the r²SCAN line-up by up to 0.05 eV. Relaxed in the DFT code's r²SCAN, eleven alloys' lattice constants lay from 0.1% below to 0.8% above the interpolated ones, so an alloy's strains can be out by that much. Two B cations in equal amounts are in rock-salt order, whose gap may be far from a random alloy's. The layers share an AO plane at one interface and a BO₂ plane at the other, and the barriers are the mean of the two. Those planes leave no charge even where the cations' valences differ, so any electron gas is left out.", "definitions": "The barrier for electrons is the second layer's conduction edge less the first's, and that for holes is the first's valence edge less the second's. Of the four methods, the last is the result, and the only one that the check against measurements speaks of. The substrate only sets the lattice in the plane. Strain is positive under tension, against a lattice that in an alloy is interpolated linearly between calculated ones.", "barriers_from_the_first_layer_into_the_second_eV": {"r²SCAN": {"electrons": -2.118, "holes": 0.246}, "HSE06": {"electrons": -2.415, "holes": 0.612}, "dielectric-dependent hybrid": {"electrons": -2.383, "holes": 0.675}, "that hybrid with spin–orbit coupling": {"electrons": -2.292, "holes": 0.681}}, "calculated_alignment": "staggered (type II)", "layers": [{"material": "Sr₀.₅Pb₀.₅Sn₀.₇₅Ti₀.₂₅O₃", "is_an_ordered_model_of_an_alloy": true, "strains_along_the_cell_vectors_in_the_plane_percent": [-2.95, -2.95], "principal_strains_in_the_plane_percent": [-2.95, -2.95], "strain_along_the_growth_percent": 3.23, "mean_bonds_A": {"Sn–O": 2.043, "Ti–O": 1.963}, "mean_B_O_B_angles_degrees": {"in the plane": 157.7, "across the plane": 172.4}, "electronic_permittivity_r2scan": 5.03, "share_of_exact_exchange": 0.199, "orbitals_of_the_edges_r2scan": {"valence": {"O 2p": 0.702, "Sn 5p": 0.005, "Pb 6s": 0.283}, "conduction": {"O 2s": 0.049, "O 2p": 0.056, "Sn 5p": 0.045, "Ti 3d": 0.683, "Sr 5s": 0.014, "Pb 6p": 0.147}}, "gap_eV": {"r²SCAN": 2.749, "HSE06": 3.605, "dielectric-dependent hybrid": 3.914, "that hybrid with spin–orbit coupling": 3.816}, "structure_before_relaxing_A": {"symbols": ["O", "O", "O", "O", "O", "O", "O", "O", "O", "O", "O", "O", "Sn", "Sn", "Sn", "Ti", "Sr", "Pb", "Sr", "Pb"], "cell": [[5.524, 0.0, 0.0], [0.0, 5.524, 0.0], [0.0, 0.0, 8.194994]], "positions": [[1.2429, 1.5191, -0.204893], [4.0049, 1.2429, 0.204893], [1.5191, 4.2811, -0.204893], [4.2811, 4.0049, 0.204893], [0.276176, 0.0, 2.048749], [2.485824, 2.762, 2.048749], [1.5191, 1.2429, 4.30239], [4.2811, 1.5191, 3.892604], [1.2429, 4.0049, 4.30239], [4.0049, 4.2811, 3.892604], [-0.276176, 0.0, 6.146246], [3.038176, 2.762, 6.146246], [0.0, 0.0, 0.0], [2.762, 2.762, 0.0], [0.0, 0.0, 4.097497], [2.762, 2.762, 4.097497], [2.762, 0.0, 2.048749], [0.0, 2.762, 2.048749], [2.762, 0.0, 6.146246], [0.0, 2.762, 6.146246]]}, "structure_after_relaxing_A": {"symbols": ["O", "O", "O", "O", "O", "O", "O", "O", "O", "O", "O", "O", "Sn", "Sn", "Sn", "Ti", "Sr", "Pb", "Sr", "Pb"], "cell": [[5.524, 0.0, 0.0], [0.0, 5.524, 0.0], [-0.04498, -0.028572, 8.30862]], "positions": [[1.003718, 1.684606, 8.306408], [3.797493, 1.035465, 0.095141], [1.681527, 4.459963, 8.213479], [4.475302, 3.810822, 0.002212], [0.07547, -0.122681, 2.083502], [2.638834, 2.825268, 2.122186], [1.608264, 1.18233, 4.155923], [4.260344, 1.577973, 4.047074], [1.218676, 3.917454, 4.261546], [3.870757, 4.313097, 4.152697], [5.40355, 0.094109, 6.225118], [2.840186, 2.67016, 6.186434], [-0.0, 0.0, -0.0], [2.762, 2.762, -0.0], [-0.02249, -0.014286, 4.15431], [2.73951, 2.747714, 4.15431], [2.75236, -0.009844, 2.142864], [0.045465, 2.790973, 2.110231], [2.72666, -0.018728, 6.165756], [-0.090445, 2.704455, 6.198389]]}}, {"material": "SrGeO₃", "is_an_ordered_model_of_an_alloy": false, "strains_along_the_cell_vectors_in_the_plane_percent": [2.71, 2.71], "principal_strains_in_the_plane_percent": [2.71, 2.71], "strain_along_the_growth_percent": -1.91, "mean_bonds_A": {"Ge–O": 1.927}, "mean_B_O_B_angles_degrees": {"in the plane": 174.7, "across the plane": 171.5}, "electronic_permittivity_r2scan": 4.57, "share_of_exact_exchange": 0.219, "orbitals_of_the_edges_r2scan": {"valence": {"O 2p": 0.999}, "conduction": {"O 2s": 0.176, "O 2p": 0.274, "Ge 4s": 0.545}}, "gap_eV": {"r²SCAN": 0.878, "HSE06": 1.802, "dielectric-dependent hybrid": 2.205, "that hybrid with spin–orbit coupling": 2.206}, "structure_before_relaxing_A": {"symbols": ["O", "O", "O", "O", "O", "O", "O", "O", "O", "O", "O", "O", "Ge", "Ge", "Ge", "Ge", "Sr", "Sr", "Sr", "Sr"], "cell": [[5.524, 0.0, 0.0], [0.0, 5.524, 0.0], [0.0, 0.0, 7.484738]], "positions": [[1.2429, 1.5191, -0.18711], [4.0049, 1.2429, 0.18711], [1.5191, 4.2811, -0.18711], [4.2811, 4.0049, 0.18711], [0.276213, 0.0, 1.871184], [2.485787, 2.762, 1.871184], [1.2429, 1.5191, 3.929479], [4.0049, 1.2429, 3.555259], [1.5191, 4.2811, 3.929479], [4.2811, 4.0049, 3.555259], [-0.276213, 0.0, 5.613553], [3.038213, 2.762, 5.613553], [0.0, 0.0, 0.0], [2.762, 2.762, 0.0], [0.0, 0.0, 3.742369], [2.762, 2.762, 3.742369], [2.762, 0.0, 1.871184], [0.0, 2.762, 1.871184], [2.762, 0.0, 5.613553], [0.0, 2.762, 5.613553]]}, "structure_after_relaxing_A": {"symbols": ["O", "O", "O", "O", "O", "O", "O", "O", "O", "O", "O", "O", "Ge", "Ge", "Ge", "Ge", "Sr", "Sr", "Sr", "Sr"], "cell": [[5.524, 0.0, 0.0], [0.0, 5.524, 0.0], [0.0, 0.0, 7.460785]], "positions": [[1.381008, 1.380993, 7.370577], [4.143008, 1.381007, 0.090207], [1.380992, 4.142993, 7.370577], [4.142992, 4.143007, 0.090207], [0.1378, -4e-06, 1.865196], [2.6242, 2.761996, 1.865196], [1.381008, 1.380993, 3.8206], [4.143008, 1.381007, 3.640185], [1.380992, 4.142993, 3.8206], [4.142992, 4.143007, 3.640185], [5.3862, 4e-06, 5.595589], [2.8998, 2.762004, 5.595589], [0.0, -0.0, -0.0], [2.762, 2.762, -0.0], [0.0, -0.0, 3.730392], [2.762, 2.762, 3.730392], [2.754228, 5e-06, 1.865196], [0.007772, 2.762005, 1.865196], [2.769772, -5e-06, 5.595589], [-0.007772, 2.761995, 5.595589]]}}], "superlattice": {"thicknesses_A": {"Sr₀.₅Pb₀.₅Sn₀.₇₅Ti₀.₂₅O₃": 22.8, "SrGeO₃": 24.2}, "atoms_held": [1, 3, 6, 8, 11, 14, 17, 20, 23, 26, 29, 31, 34, 36, 39, 42, 45, 48, 51, 53, 56, 59, 63, 66, 70, 73, 76, 79, 82, 85, 89, 92, 95, 98, 102, 105, 108, 111, 115, 118], "structure_before_relaxing_A": {"symbols": ["O", "O", "O", "O", "O", "O", "O", "O", "O", "O", "O", "O", "O", "O", "O", "O", "O", "O", "O", "O", "O", "O", "O", "O", "O", "O", "O", "O", "O", "O", "O", "O", "O", "Sn", "Sn", "Sn", "Sn", "Sn", "Sn", "Sn", "Sn", "Ti", "Ti", "Ti", "Sr", "Sr", "Sr", "Pb", "Pb", "Pb", "Sr", "Sr", "Pb", "Pb", "Pb", "O", "O", "O", "O", "O", "O", "O", "O", "O", "O", "O", "O", "O", "O", "O", "O", "O", "O", "O", "O", "O", "O", "O", "O", "O", "O", "O", "O", "O", "O", "O", "O", "O", "O", "O", "O", "O", "O", "O", "Ge", "Ge", "Ge", "Ge", "Ge", "Ge", "Ge", "Ge", "Ge", "Ge", "Ge", "Ge", "Ge", "Sr", "Sr", "Sr", "Sr", "Sr", "Sr", "Sr", "Sr", "Sr", "Sr", "Sr", "Sr", "Sr"], "cell": [[5.524, 0.0, 0.0], [0.0, 5.524, 0.0], [-0.123695, -0.078573, 47.096256]], "positions": [[0.925003, 1.634605, 47.094044], [1.003718, 1.684606, 8.306408], [0.958738, 1.656034, 16.615028], [3.752513, 1.006893, 8.403761], [3.707533, 0.978321, 16.712381], [1.602812, 4.409962, 47.001115], [1.681527, 4.459963, 8.213479], [1.636547, 4.431391, 16.522099], [4.430322, 3.78225, 8.310832], [4.385342, 3.753678, 16.619452], [0.07547, 5.401319, 2.083502], [0.03049, 5.372747, 10.392122], [-0.01449, 5.344175, 18.700742], [2.638834, 2.825268, 2.122186], [2.593854, 2.796696, 10.430806], [2.548874, 2.768124, 18.739426], [1.608264, 1.18233, 4.155923], [1.563284, 1.153758, 12.464543], [1.518304, 1.125186, 20.773163], [4.260344, 1.577973, 4.047074], [4.215364, 1.549401, 12.355694], [4.170384, 1.520829, 20.664314], [1.218676, 3.917454, 4.261546], [1.173696, 3.888882, 12.570166], [1.128716, 3.86031, 20.878786], [3.870757, 4.313097, 4.152697], [3.825777, 4.284525, 12.461317], [3.780797, 4.255953, 20.769937], [5.40355, 0.094109, 6.225118], [5.35857, 0.065537, 14.533738], [2.840186, 2.67016, 6.186434], [2.795206, 2.641588, 14.495054], [2.750226, 2.613016, 22.803674], [-0.0, 0.0, -0.0], [5.47902, 5.495428, 8.30862], [5.43404, 5.466856, 16.61724], [2.71702, 2.733428, 8.30862], [2.67204, 2.704856, 16.61724], [5.50151, 5.509714, 4.15431], [5.45653, 5.481142, 12.46293], [5.41155, 5.45257, 20.77155], [2.73951, 2.747714, 4.15431], [2.69453, 2.719142, 12.46293], [2.64955, 2.69057, 20.77155], [2.75236, 5.514156, 2.142864], [2.70738, 5.485584, 10.451484], [2.6624, 5.457012, 18.760104], [0.045465, 2.790973, 2.110231], [0.000485, 2.762401, 10.418851], [-0.044495, 2.733829, 18.727471], [2.72666, 5.505272, 6.165756], [2.68168, 5.4767, 14.474376], [5.433555, 2.704455, 6.198389], [5.388575, 2.675883, 14.507009], [5.343595, 2.647311, 22.815629], [1.257313, 1.30242, 24.623693], [1.257313, 1.30242, 32.084478], [1.257313, 1.30242, 39.545263], [4.019313, 1.302434, 24.804108], [4.019313, 1.302434, 32.264893], [4.019313, 1.302434, 39.725678], [4.143008, 1.381007, 0.090207], [1.257297, 4.06442, 24.623693], [1.257297, 4.06442, 32.084478], [1.257297, 4.06442, 39.545263], [4.019297, 4.064434, 24.804108], [4.019297, 4.064434, 32.264893], [4.019297, 4.064434, 39.725678], [4.142992, 4.143007, 0.090207], [0.014105, 5.445423, 26.579097], [0.014105, 5.445423, 34.039882], [0.014105, 5.445423, 41.500667], [2.500505, 2.683423, 26.579097], [2.500505, 2.683423, 34.039882], [2.500505, 2.683423, 41.500667], [1.257313, 1.30242, 28.534501], [1.257313, 1.30242, 35.995286], [1.257313, 1.30242, 43.456071], [4.019313, 1.302434, 28.354086], [4.019313, 1.302434, 35.814871], [4.019313, 1.302434, 43.275656], [1.257297, 4.06442, 28.534501], [1.257297, 4.06442, 35.995286], [1.257297, 4.06442, 43.456071], [4.019297, 4.064434, 28.354086], [4.019297, 4.064434, 35.814871], [4.019297, 4.064434, 43.275656], [5.262505, 5.445431, 22.848705], [5.262505, 5.445431, 30.30949], [5.262505, 5.445431, 37.770275], [5.262505, 5.445431, 45.23106], [2.776105, 2.683431, 30.30949], [2.776105, 2.683431, 37.770275], [2.776105, 2.683431, 45.23106], [5.400305, 5.445427, 24.713901], [5.400305, 5.445427, 32.174686], [5.400305, 5.445427, 39.635471], [2.638305, 2.683427, 24.713901], [2.638305, 2.683427, 32.174686], [2.638305, 2.683427, 39.635471], [2.762, 2.762, 0.0], [5.400305, 5.445427, 28.444293], [5.400305, 5.445427, 35.905078], [5.400305, 5.445427, 43.365863], [2.638305, 2.683427, 28.444293], [2.638305, 2.683427, 35.905078], [2.638305, 2.683427, 43.365863], [2.630533, 5.445432, 26.579097], [2.630533, 5.445432, 34.039882], [2.630533, 5.445432, 41.500667], [5.408077, 2.683432, 26.579097], [5.408077, 2.683432, 34.039882], [5.408077, 2.683432, 41.500667], [2.646077, 5.445422, 22.848705], [2.646077, 5.445422, 30.30949], [2.646077, 5.445422, 37.770275], [2.646077, 5.445422, 45.23106], [5.392533, 2.683422, 30.30949], [5.392533, 2.683422, 37.770275], [5.392533, 2.683422, 45.23106]]}, "structure_after_relaxing_A": {"symbols": ["O", "O", "O", "O", "O", "O", "O", "O", "O", "O", "O", "O", "O", "O", "O", "O", "O", "O", "O", "O", "O", "O", "O", "O", "O", "O", "O", "O", "O", "O", "O", "O", "O", "Sn", "Sn", "Sn", "Sn", "Sn", "Sn", "Sn", "Sn", "Ti", "Ti", "Ti", "Sr", "Sr", "Sr", "Pb", "Pb", "Pb", "Sr", "Sr", "Pb", "Pb", "Pb", "O", "O", "O", "O", "O", "O", "O", "O", "O", "O", "O", "O", "O", "O", "O", "O", "O", "O", "O", "O", "O", "O", "O", "O", "O", "O", "O", "O", "O", "O", "O", "O", "O", "O", "O", "O", "O", "O", "O", "Ge", "Ge", "Ge", "Ge", "Ge", "Ge", "Ge", "Ge", "Ge", "Ge", "Ge", "Ge", "Ge", "Sr", "Sr", "Sr", "Sr", "Sr", "Sr", "Sr", "Sr", "Sr", "Sr", "Sr", "Sr", "Sr"], "cell": [[5.524, 0.0, 0.0], [0.0, 5.524, 0.0], [-0.123695, -0.078573, 47.096256]], "positions": [[1.131116, 1.532038, 47.145831], [1.003718, 1.684606, 8.306408], [0.956182, 1.659088, 16.615115], [3.752513, 1.006893, 8.403761], [3.702537, 0.977256, 16.712813], [1.493575, 4.187608, 47.127365], [1.681527, 4.459963, 8.213479], [1.635181, 4.430968, 16.530591], [4.430322, 3.78225, 8.310832], [4.3816, 3.755136, 16.626602], [0.084447, 5.465, 2.12711], [0.03049, 5.372747, 10.392122], [-0.015865, 5.360541, 18.704942], [2.650218, 2.782927, 2.087298], [2.593854, 2.796696, 10.430806], [2.551457, 2.754301, 18.751579], [1.622447, 1.172682, 4.173988], [1.563284, 1.153758, 12.464543], [1.506862, 1.133114, 20.799554], [4.277899, 1.587183, 4.059736], [4.215364, 1.549401, 12.355694], [4.150785, 1.50578, 20.682501], [1.22185, 3.909345, 4.24264], [1.173696, 3.888882, 12.570166], [1.123497, 3.8603, 20.862269], [3.871659, 4.31222, 4.136958], [3.825777, 4.284525, 12.461317], [3.783844, 4.251201, 20.755717], [5.402424, 0.076498, 6.231538], [5.35857, 0.065537, 14.533738], [2.845947, 2.67881, 6.181201], [2.795206, 2.641588, 14.495054], [2.718569, 2.661624, 22.824021], [-0.006972, -0.004013, 0.110956], [5.47902, 5.495428, 8.30862], [5.432236, 5.468666, 16.622474], [2.71702, 2.733428, 8.30862], [2.670352, 2.704316, 16.617685], [5.505621, 5.506155, 4.17568], [5.45653, 5.481142, 12.46293], [5.410605, 5.456869, 20.778682], [2.739826, 2.739121, 4.142567], [2.69453, 2.719142, 12.46293], [2.656897, 2.694131, 20.758949], [2.755587, 5.503731, 2.118163], [2.70738, 5.485584, 10.451484], [2.656766, 5.462565, 18.773499], [0.024179, 2.75971, 2.091303], [0.000485, 2.762401, 10.418851], [-0.052036, 2.73485, 18.748762], [2.732879, 5.49898, 6.16578], [2.68168, 5.4767, 14.474376], [5.433268, 2.710191, 6.19556], [5.388575, 2.675883, 14.507009], [5.421859, 2.698437, 22.878444], [1.248455, 1.312681, 24.655688], [1.257313, 1.30242, 32.084478], [1.253394, 1.304633, 39.54771], [3.998905, 1.278219, 24.801574], [4.019313, 1.302434, 32.264893], [4.01703, 1.301641, 39.724889], [3.886651, 1.244041, 0.195129], [1.278158, 4.084763, 24.621193], [1.257297, 4.06442, 32.084478], [1.2577, 4.067845, 39.540097], [4.034547, 4.05302, 24.769161], [4.019297, 4.064434, 32.264893], [4.020162, 4.065049, 39.718689], [4.251417, 3.903121, 0.164168], [0.001414, 5.426084, 26.57406], [0.014105, 5.445423, 34.039882], [0.006838, 5.434818, 41.49188], [2.519259, 2.704206, 26.567623], [2.500505, 2.683423, 34.039882], [2.503517, 2.694037, 41.50176], [1.259605, 1.300457, 28.514579], [1.257313, 1.30242, 35.995286], [1.266794, 1.28814, 43.434379], [4.022425, 1.302536, 28.346247], [4.019313, 1.302434, 35.814871], [4.032687, 1.320028, 43.268141], [1.25683, 4.062983, 28.532258], [1.257297, 4.06442, 35.995286], [1.239137, 4.051499, 43.45282], [4.020584, 4.065295, 28.362179], [4.019297, 4.064434, 35.814871], [3.999698, 4.080805, 43.28771], [5.31137, 5.467475, 22.856919], [5.266706, 5.451971, 30.307641], [5.262505, 5.445431, 37.770275], [5.278449, 5.457815, 45.188545], [2.773186, 2.676618, 30.305692], [2.776105, 2.683431, 37.770275], [2.74976, 2.658206, 45.25142], [5.398093, 5.451787, 24.710457], [5.400305, 5.445427, 32.174686], [5.398414, 5.445989, 39.629511], [2.650379, 2.678979, 24.685525], [2.638305, 2.683427, 32.174686], [2.63748, 2.685927, 39.639008], [2.754168, 2.758711, 0.142908], [5.399525, 5.443493, 28.441502], [5.400305, 5.445427, 35.905078], [5.395573, 5.450951, 43.343869], [2.641511, 2.683759, 28.435647], [2.638305, 2.683427, 35.905078], [2.636467, 2.686277, 43.38498], [2.628932, 5.439831, 26.580754], [2.630533, 5.445432, 34.039882], [2.627805, 5.448454, 41.493906], [5.412373, 2.683941, 26.576295], [5.408077, 2.683432, 34.039882], [5.407152, 2.688623, 41.493928], [2.642543, 5.443017, 22.8311], [2.645558, 5.446134, 30.308286], [2.646077, 5.445422, 37.770275], [2.640402, 5.459822, 45.200425], [5.394221, 2.681936, 30.307591], [5.392533, 2.683422, 37.770275], [5.389174, 2.693995, 45.200886]]}}, "run_times": ["r²SCAN relaxation of a strained layer in the DFT code, 4 runs (20 atoms): 21 to 89 s each on 16 vCPUs (AMD EPYC, Intel Xeon).", "r²SCAN bands and permittivity of a strained layer in the DFT code, 2 runs (20 atoms): 156 to 182 s each on 16 vCPUs (Intel Xeon).", "r²SCAN, HSE06, dielectric-dependent hybrid and spin–orbit levels of a strained layer in the DFT code, 2 runs (20 atoms): 83 to 141 s each on 16 vCPUs (AMD EPYC).", "r²SCAN relaxation of the superlattice (120 atoms): 282 s on 16 vCPUs (Intel Xeon)."]}